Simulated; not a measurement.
{"formula": "TlPbMnCl6", "space_group": "P1", "property": "refractive index and optical absorption", "method": {"name": "r²SCAN+U+rVV10 by independent particles, moved to HSE06's gap, without excitons, local fields, phonons or spin–orbit coupling", "program": "dft", "known_error": "We have no test on magnets, and in our tests on 54 other crystals with direct gaps over 1.2 eV, it missed the refractive index measured below the gap by 3% on average."}, "notes": ["The onsets share the error of HSE06's gap. In our tests on 44 magnetic insulators of 3d metals, HSE06 missed the measured gap, mostly an edge of absorption, by 0.7 eV on average, and was usually too wide.", "Coordinates of k are in the reciprocal axes of the conventional cell.", "The remaining notes are on the crystal's structure and ground state.", "In our tests on five chlorides and bromides, the gap in r²SCAN with a U was up to 1.5 eV too narrow.", "r²SCAN+U+rVV10 can choose the wrong magnetic order, or give one to a crystal that really has none.", "With a U, an order of the d orbitals can distort a crystal far more than it really does."], "caution": "Some of these results are doubtful; see the notes after them.", "values": {"refractive_index_at_long_wavelengths": 2.14, "electronic_permittivity": 4.58, "refractive_index_at_589_nm": 2.35, "refractive_index_at_589_nm_by_polarisation": {"at 49° from a": 1.98, "at 46° from a": 2.44, "at 27° from b": 2.59}, "birefringence_at_long_wavelengths": 0.213, "birefringence_at_589_nm": 0.606, "abbe_number": null, "onset_of_direct_absorption_at_1_per_μm_eV": 1.77, "onset_above_band_gap_eV": 0.04, "onset_of_direct_absorption_at_10_per_μm_eV": 3.05, "direct_absorption_at_589_nm_per_μm": 3.1, "efficiency_of_an_ideal_solar_cell_0.5_μm_thick_by_direct_absorption_percent": 26.6}, "structure": {"cell": {"a": 5.622, "b": 6.657, "c": 6.931, "alpha": 61.7, "beta": 88.31, "gamma": 89.59}, "sites": [["Tl", "1a", 0, 0, 0], ["Pb", "1a", 0.3909, 0.3452, 0.2909], ["Mn", "1a", 0.2741, 0.6792, 0.6462], ["Cl", "1a", 0.0113, 0.456, 0.021], ["Cl", "1a", 0.0305, 0.5522, 0.4636], ["Cl", "1a", 0.0381, 0.0019, 0.5407], ["Cl", "1a", 0.4927, 0.3568, 0.744], ["Cl", "1a", 0.4968, 0.7865, 0.8561], ["Cl", "1a", 0.508, 0.9278, 0.2866]], "relaxed_in": "r²SCAN+U+rVV10 (U = 1.7 eV on Mn)", "starting_structure": "a calculated one from the Alexandria database"}, "ground_state": {"method": "r²SCAN+U+rVV10", "program": "dft", "energy_above_hull_meV_per_atom": 61, "magnetic_order": "ferromagnetic"}, "notes_on_the_results": {"notes": ["Every transition is moved up by 0.89 eV, which makes the least direct gap 1.73 eV, as in HSE06. That is also its band gap.", "The transition across r²SCAN+U+rVV10's least direct gap, at the zone-boundary point k = (0.5, −0.5, 0), is weak: its Kane energy 2|p|²/m is 0.02 eV, as a mean over polarisations. The first transition at that point whose mean Kane energy is 1 eV or more lies 2.75 eV higher.", "The polarisations' onsets lie close together: their spread, from where one reaches 1 per μm to where all do, is 0.08 eV.", "Up to 9 eV, the mean ε₂, smoothed by 0.1 eV, has peaks of 1.1 at 2.3 eV, 1.5 at 3.1 eV and 6.8 at 6.9 eV.", "Light of 589 nm lies above the direct gap, so the index there is the real part of a complex one, which we haven't tested and which can change fast with the wavelength. The mean index doesn't rise from 656 nm to 486, where it is 2.25 and 2.22, so it has no Abbe number.", "Sunlight (AM1.5G) offers 21.6 mA/cm² above the band gap of 1.73 eV, of which a film 500 nm thick on a mirror, with no reflection at its front, absorbs 20.2. With only the radiative loss of a perfect absorber with that gap, a film's efficiency would be 26.6%. That is as uncertain as the absorption near the edge.", "The shift exceeds the gap that it corrects, so the strength of the absorption near the edge is uncertain. Where that absorption is strong, the index is uncertain too, even at long wavelengths. In a magnet one shift for all transitions is crude, and those within an ion's own shell, which colour many such crystals, are missing. If p, d or f levels of Tl and Pb form a band edge, spin–orbit coupling mixes them, which can brighten a weak or forbidden transition, though not one that parity forbids.", "The remaining notes are on the crystal's structure and ground state.", "The crystal's relaxation began in space group C2 with 9 atoms in the primitive cell, and didn't keep that symmetry."]}, "run_times": {"this_property": ["HSE06 single point with band energies (9 atoms, 36 k-points, bands at 10 k-points, spin-polarised): 45 s on 16 vCPUs (Intel Xeon).", "r²SCAN+U+rVV10 single point with independent-particle optics (9 atoms, 210 k-points, 91 bands, k·p interpolation between the k-points, spin-polarised): 54 s on 16 vCPUs (AMD EPYC).", "r²SCAN+U+rVV10 single point with independent-particle optics (9 atoms, 210 k-points, 1 k-point for the optics, 20 empty bands, spin-polarised): 2.6 min on 16 vCPUs (Intel Xeon).", "Together these used 67 vCPU-minutes."]}}